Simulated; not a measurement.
{"formula": "Cs3Sn2I9", "space_group": "P-3m1", "property": "optical response and colour of a metal", "method": {"name": "r²SCAN+rVV10", "program": "dft", "known_error": "In our tests on 21 metals, its reflectance near 633 nm missed the measured one by 4 percentage points in the median, but by 19 to 28 in copper, TiN and AuAl₂, and in an earlier test by 38 in VN."}, "notes": ["The spectrum is that of independent particles, without local fields or spin–orbit coupling. The free electrons' damping isn't calculated, but taken as 0.1 eV. The transitions between bands are smeared by 0.1 eV, and their lifetimes, which would smooth peaks and dips, are left out.", "A reflectance is a flat surface's at normal incidence, and the colour is that of its mirror reflection in daylight. They and ε are means over polarisations. The film is free-standing and has that mean ε, and the sunlight is AM1.5G. The sphere is far smaller than the wavelength, and a value for a range is a mean over photon energy. The dip is the lowest clear local minimum from 390 to 750 nm, and its place is only rough."], "caution": "Some of these results are doubtful; see the notes after them.", "structure": {"cell": {"a": 8.328, "c": 10.232}, "sites": [["Cs", "1a", 0, 0, 0], ["Cs", "2d", "1/3", "2/3", 0.3377], ["Sn", "2d", "1/3", "2/3", 0.8151], ["I", "3e", 0.5, 0, 0], ["I", "6i", 0.1657, 0.8343, 0.6641]], "relaxed_in": "r²SCAN+rVV10", "starting_structure": "a calculated one from the Alexandria database"}, "values": {"unscreened_plasma_energy_of_free_electrons_eV": null, "polarisation_of_plasmon_and_onset": "none, as they are those of the mean ε", "lowest_plasmon_eV": null, "interband_onset_eV": null, "reflectance_percent": {"450 nm": 17, "550 nm": 13, "633 nm": 11, "650 nm": 12}, "permittivity_at_633_nm": {"ε1": 3.6, "ε2": 1.3}, "dip_in_reflectance": {"wavelength_nm": 610, "reflectance_percent": 11}, "interband_ε2": {"0.5 eV": 17, "0.75 eV": 3.9, "1 eV": 2.6, "1.25 eV": 1.2, "1.5 eV": 1.6, "2 eV": 1.2, "3 eV": 1.6, "5 eV": 3.5}, "colour_CIELAB": {"L*": 42, "a*": 0, "b*": -9, "C*": 9}, "sunlight_absorbed_by_an_opaque_piece_percent": 82, "daylight_through_a_10_nm_film_percent": 88, "width_of_hyperbolic_range_eV": 0.21, "absorption_of_a_small_sphere_in_water_um2_per_um3": {"400 to 700 nm": 3.7, "700 to 1350 nm": 4.5}, "mean_interband_ε2_from_800_to_2500_nm": 3.9}, "ground_state": {"method": "r²SCAN+rVV10", "program": "dft", "energy_above_hull_meV_per_atom": 4, "magnetic_order": "none"}, "notes_on_the_results": {"notes": ["In this method it is a semimetal, whose few free carriers depend on how the Fermi level is smeared. Their plasma energy comes out about 0.4 eV (0.5 across c and 0.2 along c), which is too rough to count as a value, and the plasmon gets none either.", "Up to 8 eV, the mean ε₂ of the transitions between bands has local peaks of 2.3 at 1.7 eV, 4.6 at 3.7 eV, 4.4 at 4.8 eV and 6.4 at 6.7 eV. It is already over 1 at 0.3 eV, the lowest energy that is looked at, so no onset is given. But it falls under 1 higher up. Counting only energies below 5 eV, it stays there longest from 2.06 eV, and that stretch ends at 2.91 eV.", "Between 0.5 and 5 eV, a small sphere of it in water absorbs with its most prominent peak at 0.81 eV, where its cross-section for each volume is 27 μm² per μm³ and ε is −2.9 + 2.1i for the polarisation that absorbs most. By 5 eV that cross-section has risen further, to 37. The sphere's plasmon needs ε₁ near −3.5 and a small ε₂.", "From 0.66 eV to 0.87 eV the crystal is hyperbolic: ε₁ is negative for one polarisation and positive for another, and in both larger in size than ε₂. The loss matters least at 0.76 eV, where ε is −4.3 + 3.0i across c and 6.5 + 5.0i along c. Its lower end is set by the negative ε₁, and just beyond it ε is −8.2 + 8.4i across c. Its upper end is set by the negative ε₁, and just beyond it ε is −1.2 + 1.2i across c.", "The remaining notes are on the crystal's structure and ground state.", "The ground state's bands, in r²SCAN+rVV10, touch or overlap only slightly, and that functional can close a real gap."]}, "run_times": {"this_property": ["r²SCAN+rVV10 single point with independent-particle optics (14 atoms, 72 k-points, 264 bands, k·p interpolation between the k-points): 5.2 min on 4 vCPUs (Intel Xeon)."]}}